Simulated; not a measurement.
{"reaction": "AlCl2(StBu) → AlCl2 + StBu", "what": "Loss of StBu from (tert-butanethiolato)dichloroaluminium as a radical, in the gas", "ligands": {"StBu": "tert-butanethiolato"}, "about": "Each species is calculated as one uncharged molecule in vacuum, in its lowest form found, whatever its form in a real solid, liquid or vapour. Molecules are chosen to fill series, and some have never been made.", "series": ["Loss of StBu from MCl2(StBu) as a radical, in the gas", "Loss of X from AlCl2X as a radical, in the gas"], "method": {"program": "The DFT code, in Gaussian basis sets, with all electrons and scalar relativity (X2C).", "structures": "Shapes, conformers and spins were searched with the learned potential OrbMol-v2. The lowest few of each spin were then relaxed in PBE0-D3(BJ), which also gave the harmonic vibrations. That used x2c-TZVPPall on C and H, and the energies' basis on other atoms.", "energies": "Single points on those structures, each with a search for lower electronic states, in x2c-TZVPPall (quadruple zeta from K on) with added diffuse functions, and with no counterpoise correction. Open shells are unrestricted, and so is a singlet where that lowers it. Each species has the spin that is lowest in ωB97M-V, which is the main method. ωB97M(2) is a double hybrid.", "CCSD(T)": "On restricted Hartree–Fock orbitals, in x2c-TZVPPall, plus MP2's change on going to x2c-QZVPPall with added diffuse functions. Hf to Hg instead have cc-pwCVTZ-PP and cc-pwCVQZ-PP, with core potentials. The valence is correlated, with any shells just under it, and the rest is frozen. It isn't extrapolated to a complete basis.", "thermal_terms": "An ideal gas at 1 bar, of rigid rotors with PBE0-D3(BJ)'s unscaled harmonic vibrations. The entropy of modes under about 100 cm⁻¹ is damped by Grimme's formula. Only one conformer counts, so entropies and free energies of floppy molecules are rough. All the methods share these terms, and the spin–orbit shift.", "charges_and_bond_orders": "Intrinsic charges and spin populations come from the DFT code's own form of intrinsic atomic orbitals, and bond orders are Wiberg–Mayer indices in similar orbitals.", "spin_orbit_coupling": "Only degenerate radicals' first-order lowering is counted, from their PBE0 orbitals, or for a free atom from the DFT code's built-in PBE atom."}, "check_against_measurements": "This reaction counts as unchecked, as the check had too few cases like it. On 36 measured main-group bond enthalpies (nearly all to H, halogens or alkyls, and none of them to Ga or In), ωB97M-V is off by a mean of 10 kJ/mol (3.1%), and passes the marks that were set beforehand.", "check_of_the_search": "Of 139 random reactions that were searched again, with 2.5 times the effort and other random starts, 0 of 263 species and 2 of 32 saddles came out over 4 kJ/mol lower. The largest fall in a barrier was 41 kJ/mol (13%). The reaction enthalpies moved by a mean of 0.1 kJ/mol (0.04%). That leaves out 1 whose repeat hadn't ended.", "products_less_reactants": {"enthalpy_at_298_K_kJ_per_mol": {"ωB97M-V": 377.9, "PBE0-D3(BJ)": 361.1, "r²SCAN-D4": 356.9, "ωB97M(2)": 373.1, "CCSD(T)": 372.4}, "agreement": "The 5 values agree on its sign. They span 21 kJ/mol, or 6% of ωB97M-V's.", "its_parts_kJ_per_mol": {"ωB97M-V electronic energy": 388.1, "spin–orbit shift": -2.2, "PBE0-D3(BJ) zero-point energy": -9.0, "heating to 298 K": 1.0}, "PBE0-D3(BJ)_entropy_at_298_K_J_per_mol_K": 182, "ωB97M-V_Gibbs_energy_at_1_bar_kJ_per_mol": {"298 K": 324, "500 K": 285, "700 K": 246}, "D3(BJ)_dispersion's_part_of_PBE0's_value_kJ_per_mol": 14.5}, "the_broken_bond_in_PBE0-D3(BJ)": {"ligand": "StBu", "distances_Å": {"Al–S": 2.148}, "bond_order": 1.1, "relaxed_force_constant_N_per_m": 241, "ligand's_intrinsic_charge_e": -0.19, "ligand's_Bader_charge_e": -0.71, "electronic_energy_to_part_the_unrelaxed_fragments_kJ_per_mol": 372, "their_relaxation_afterwards_kJ_per_mol": {"the rest": -1, "the ligand": -2}}, "ceilings_on_the_rate": {"method": "A rough ceiling, as no path was searched: the equilibrium constant, times the rate at which the two products would rejoin if every collision of hard spheres 5 Å across did so, and at most kT/h. A barrier to rejoining, a change of spin or the need to line up makes the real rate lower, perhaps by powers of ten. It's the forward rate alone, in the high-pressure limit, so a small molecule at a reactor's pressure can be far slower, and a surface far faster. The rates aren't checked against measurements, and an error of 10 kJ/mol changes one 8-fold at 300 °C. The methods share their entropies, whose error can be tenfold too, and isn't in the spread.", "200 °C": {"log10_of_the_rate_per_s": {"ωB97M-V": -22.3, "PBE0-D3(BJ)": -20.4, "r²SCAN-D4": -19.9, "ωB97M(2)": -21.7, "CCSD(T)": -21.6}, "spread_across_methods_in_powers_of_ten": 2.3, "in_ωB97M-V": {"set_by": "the products' parting", "ΔH_kJ_per_mol": 376, "log10_of_the_prefactor_of_exp(−ΔH/RT)_per_s": 19.3}}, "300 °C": {"log10_of_the_rate_per_s": {"ωB97M-V": -15.0, "PBE0-D3(BJ)": -13.4, "r²SCAN-D4": -13.0, "ωB97M(2)": -14.5, "CCSD(T)": -14.4}, "spread_across_methods_in_powers_of_ten": 1.9, "in_ωB97M-V": {"set_by": "the products' parting", "ΔH_kJ_per_mol": 375, "log10_of_the_prefactor_of_exp(−ΔH/RT)_per_s": 19.2}}, "400 °C": {"log10_of_the_rate_per_s": {"ωB97M-V": -9.8, "PBE0-D3(BJ)": -8.5, "r²SCAN-D4": -8.2, "ωB97M(2)": -9.4, "CCSD(T)": -9.4}, "spread_across_methods_in_powers_of_ten": 1.6, "in_ωB97M-V": {"set_by": "the products' parting", "ΔH_kJ_per_mol": 374, "log10_of_the_prefactor_of_exp(−ΔH/RT)_per_s": 19.2}}}, "species": [{"species": "AlCl2(StBu)", "name": "(tert-butanethiolato)dichloroaluminium", "formula": "C4H9AlCl2S", "spin": "singlet", "starts_relaxed": {"by the learned potential": 32, "by DFT, until clearly higher": 1}, "in_PBE0-D3(BJ)": {"bonds_to_the_centre": [{"ligand": "Cl", "count": 2, "distances_Å": {"Al–Cl": 2.089}, "bond_order": 0.92, "relaxed_force_constant_N_per_m": 256, "ligand's_intrinsic_charge_e": -0.36}, {"ligand": "StBu", "count": 1, "distances_Å": {"Al–S": 2.148}, "bond_order": 1.1, "relaxed_force_constant_N_per_m": 241, "ligand's_intrinsic_charge_e": -0.19}], "angles_degrees": {"Cl–Al–Cl": [117], "Cl–Al–S": [116, 126]}, "centre's_charge_e": {"intrinsic": 0.91, "Bader": 2.34}, "dipole_moment_D": 2.94, "highest_filled_level_eV": -7.5, "orbital_gap_eV": 6.48, "zero_point_energy_kJ_per_mol": 334.7, "entropy_at_298_K_J_per_mol_K": 438, "strongest_harmonic_infrared_bands_[cm⁻¹,km/mol]": [[595, 196], [611, 139], [1184, 69], [3046, 65], [3123, 44]], "atoms_Å": "Al 0.000 0.000 0.000; Cl 0.055 0.673 -1.977; Cl -1.210 -1.643 0.410; C 3.090 1.827 0.017; C 2.073 2.284 1.049; C 1.159 3.361 0.489; C 2.783 2.795 2.297; S 1.073 0.837 1.663; H 3.731 2.670 -0.257; H 3.722 1.033 0.415; H 2.606 1.468 -0.892; H 0.649 3.024 -0.414; H 1.755 4.240 0.226; H 0.411 3.661 1.222; H 3.401 3.655 2.031; H 3.430 2.028 2.726; H 2.068 3.109 3.059"}}, {"species": "AlCl2", "name": "aluminium dichloride", "formula": "AlCl2", "spin": "doublet", "⟨S²⟩_in_ωB97M-V": 0.751, "starts_relaxed": {"by the learned potential": 8, "by DFT, until clearly higher": 3}, "in_PBE0-D3(BJ)": {"bonds_to_the_centre": [{"ligand": "Cl", "count": 2, "distances_Å": {"Al–Cl": 2.101}, "bond_order": 1.0, "relaxed_force_constant_N_per_m": 241, "ligand's_intrinsic_charge_e": -0.36}], "angles_degrees": {"Cl–Al–Cl": [119]}, "centre's_charge_e": {"intrinsic": 0.72, "Bader": 1.63}, "centre's_intrinsic_spin_population": 0.83, "dipole_moment_D": 1.49, "highest_filled_level_eV": -6.72, "orbital_gap_eV": 3.38, "zero_point_energy_kJ_per_mol": 7.0, "entropy_at_298_K_J_per_mol_K": 290, "strongest_harmonic_infrared_bands_[cm⁻¹,km/mol]": [[144, 7], [456, 46], [571, 169]], "atoms_Å": "Al 0.000 0.000 0.000; Cl 0.997 0.455 -1.792; Cl 0.917 -1.303 1.369"}}, {"species": "StBu", "name": "tert-butanethiyl radical", "formula": "C4H9S", "smiles": "CC(C)(C)[S]", "spin": "doublet", "⟨S²⟩_in_ωB97M-V": 0.753}], "run_times": ["search over shapes, conformers and spins, with the learned potential OrbMol-v2, 3 runs (3 to 17 atoms): 9 to 80 s each on 4 vCPUs (AMD EPYC).", "PBE0-D3(BJ) relaxations and vibrations, in the DFT code (17 atoms): 168 s on 8 vCPUs (AMD EPYC).", "single points in four functionals, with PBE0's charges and bond orders, in the DFT code (17 atoms): 82 s on 8 vCPUs (AMD EPYC).", "PBE0-D3(BJ) relaxations and vibrations, in the DFT code, 2 runs (3 to 14 atoms): 31 to 130 s each on 4 vCPUs (AMD EPYC).", "single points in four functionals, with PBE0's charges and bond orders, in the DFT code, 2 runs (3 to 14 atoms): 10 to 138 s each on 4 vCPUs (AMD EPYC).", "CCSD(T) in a triple-zeta basis, and MP2 in a quadruple-zeta one, in the DFT code, 2 runs (14 to 17 atoms): 287 to 363 s each on 16 vCPUs (AMD EPYC).", "CCSD(T) in a triple-zeta basis, and MP2 in a quadruple-zeta one, in the DFT code (3 atoms): 8 s on 4 vCPUs (AMD EPYC).", "PBE0-D3(BJ) single points of the two unrelaxed fragments, in the DFT code (14 atoms): 17 s on 4 vCPUs (AMD EPYC)."]}